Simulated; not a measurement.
{"formula": "Rb3Ca2US6", "space_group": "C2/m", "property": "magnetic ordering temperature, exchange couplings and magnons", "method": {"name": "r²SCAN+rVV10 fit to collinear orders' energies, with a classical Monte Carlo", "program": "The DFT code and UppASD 6.0.2", "known_error": "Our tests had too few crystals with such spins to give its error."}, "notes": ["These values belong to the calculated collinear order, which may well not be the real one, and another order would have others.", "The couplings are from the energies of collinear orders, with the relaxed crystal held. 10 runs were made, in cells of up to 24 atoms. The k-meshes have 16 to 20 points.", "The Curie–Weiss temperature is much rougher than an ordering temperature, and can have the wrong sign where couplings compete.", "With the same couplings, quantum spins S would have mean-field and Curie–Weiss temperatures (S + 1)/S times as large as these classical ones.", "The remaining notes are on the crystal's structure and ground state.", "A partly filled 5f shell has several states in r²SCAN, and a calculation can end in one that is up to 0.1 eV per atom above the lowest, with another gap and another ranking of the magnetic orders.", "The ground state's moments on uranium are the spins alone, without the orbital moments that spin–orbit coupling brings. The real moments on uranium, and their order, may be quite different, or they may vanish.", "r²SCAN puts the filled 5f levels of uranium too high and the empty ones too low, so the real gap may be much wider than r²SCAN's.", "With spin–orbit coupling a gap in r²SCAN+rVV10 is usually too narrow, so it needn't be nearer the real one than the gap without.", "r²SCAN+rVV10 can choose the wrong magnetic order, or give one to a crystal that really has none."], "caution": "Some of these results are doubtful; see the notes after them.", "values": {"curie_temperature_K": null}, "structure": {"cell": {"a": 7.089, "b": 12.266, "c": 7.928, "beta": 107.26}, "sites": [["Rb", "2a", 0, 0, 0], ["Rb", "4g", 0, 0.3262, 0], ["Ca", "4h", 0, 0.166, 0.5], ["U", "2d", 0, 0.5, 0.5], ["S", "4i", 0.2551, 0, 0.696], ["S", "8j", 0.22, 0.3443, 0.6931]], "relaxed_in": "r²SCAN+rVV10", "starting_structure": "a calculated one from the Alexandria database"}, "ground_state": {"method": "r²SCAN+rVV10", "program": "dft", "energy_above_hull_meV_per_atom": 0, "magnetic_order": "ferromagnetic", "kind_of_order_is_decided_in_this_method": false}, "notes_on_the_results": {"notes": ["The fit is too poor for any of the figures below to be given as a value. Such a misfit comes from couplings of more than two spins, from orbitals that are filled differently in different orders, or from longer couplings than could be fitted.", "They are fitted to E = −Σ J e·e over pairs of unit vectors, so a positive J favours parallel spins. There are 4 couplings, out to 8.9 Å, which take in those of longer bonds. Of the couplings, 3 are too small to tell from none, and taken as none. The fit misses the energies by 0.06 meV per spin, where those energies span 0.25 meV per spin. The spins are U 1.0 μB, by the orders' net moments. Spin–orbit coupling is left out, and the functional describes the f moments of U badly, so what follows may be far from the truth.", "The chief couplings in meV, each with the first atom's number of such neighbours: U–U −0.09 (2 at 8.93 Å).", "All of one atom's couplings add up to: U −0.17 meV.", "Cooled in UppASD, the model ends in a spiral or canted state, 0.17 meV per spin below this order. In that state the U–U pairs at 8.93 Å that are parallel in this order have a mean cosine of −1.00.", "In a classical Monte Carlo (UppASD) it is disordered even at a twenty-fifth of the 0.66 K of mean field, so no ordering temperature or magnons are given. Its couplings of over a twentieth of the strongest join the spins only into chains. The Curie–Weiss temperature is −0.66 K for these classical spins.", "The remaining notes are on the crystal's structure and ground state.", "The magnetic order is undecided, since the lowest states are too close to rank with confidence. The spins lie 7.1 Å or more apart and hardly couple, so they would be paramagnetic at all but the lowest temperatures."]}, "run_times": {"this_property": ["r²SCAN+rVV10 single point, 10 runs (24 atoms, spin-polarised): from 8 s (16 k-points) to 22 s (20 k-points) on 16 vCPUs, summing to 2.6 min.", "UppASD, classical Heisenberg Monte Carlo temperature scan with the model's ground state (1 spin and 1 coupling per cell, supercells of some thousands of spins): 11 s on 16 vCPUs (Intel Xeon).", "Together these used 44 vCPU-minutes."]}}